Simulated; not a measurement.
{"formula": "MgTi8O16", "space_group": "P1", "property": "band gap and magnetic moments under pressure", "method": {"name": "r²SCAN+U (U = 1.4 eV on Ti), from cells of slightly less and more volume with the shape and atoms relaxed, at 0 K", "program": "dft", "known_error": "In our tests of r²SCAN on nine mostly stiff crystals without moments, the gap's dE/d ln V was on average 1.0 eV from the measured one and its dE/dP 7 meV per GPa, though a soft crystal's error per GPa can be many times that, and those tests say nothing of a magnet's slopes."}, "notes": ["The remaining notes are on the crystal's structure and ground state.", "r²SCAN+U can choose the wrong magnetic order, or give one to a crystal that really has none.", "A U can give moments to a compound with one d electron that really has none, as it does the metal SrVO₃, and VO₂, whose ions really pair."], "caution": "The crystal's structure or ground state is in some doubt; see the notes after the results.", "structure": {"cell": {"a": 5.18, "b": 5.609, "c": 9.327, "alpha": 88, "beta": 88.44, "gamma": 88.86}, "sites": [["Mg", "1a", 0.0053, 0.0032, -0.003], ["Ti", "1a", 0.1546, 0.695, 0.7562], ["Ti", "1a", 0.1611, 0.2163, 0.536], ["Ti", "1a", 0.398, 0.7384, 0.2684], ["Ti", "1a", 0.4486, 0.2617, 0.0321], ["Ti", "1a", 0.6375, 0.0108, 0.7685], ["Ti", "1a", 0.6467, 0.5223, 0.5282], ["Ti", "1a", 0.8928, 0.0298, 0.2945], ["Ti", "1a", 0.907, 0.5045, 0.0349], ["O", "1a", 0.0818, 0.7636, 0.1624], ["O", "1a", 0.0813, 0.2434, 0.138], ["O", "1a", 0.2189, 0.9871, 0.3895], ["O", "1a", 0.2422, 0.4882, 0.9108], ["O", "1a", 0.3419, 0.9946, 0.895], ["O", "1a", 0.3486, 0.4935, 0.4079], ["O", "1a", 0.4783, 0.2472, 0.6262], ["O", "1a", 0.4831, 0.7322, 0.6649], ["O", "1a", 0.5822, 0.5392, 0.1369], ["O", "1a", 0.5996, 0.0233, 0.1682], ["O", "1a", 0.7159, 0.7797, 0.3932], ["O", "1a", 0.7649, 0.2592, 0.914], ["O", "1a", 0.8534, 0.7585, 0.8888], ["O", "1a", 0.8461, 0.2798, 0.416], ["O", "1a", 0.9845, 0.5012, 0.6321], ["O", "1a", 0.9983, 0.0012, 0.665]], "relaxed_in": "r²SCAN+U (U = 1.4 eV on Ti)", "starting_structure": "a calculated one from the Materials Project"}, "values": {"gap_slope_with_pressure_meV_per_GPa": null, "gap_slope_with_log_volume_eV": null, "least_direct_gap_slope_with_log_volume_eV": null, "log_moment_slope_with_log_volume": null, "hydrostatic_bulk_modulus_GPa": null}, "ground_state": {"method": "r²SCAN+U", "program": "dft", "energy_above_hull_meV_per_atom": 56, "band_gap_eV": 0.26, "magnetic_order": "ferromagnetic", "kind_of_order_is_decided_in_this_method": false}, "notes_on_the_results": {"notes": ["Under pressure the cell's shape doesn't follow smoothly, so the numbers that follow may be far off, and don't count as results. With 1% less and more volume (steps of 0.01 in ln V), and the shape and atoms relaxed, in the same magnetic order, the pressure changes by +6.11 and −6.70 GPa, which is a bulk modulus of 640 GPa. Each 1% of volume changes a by 0.91%, b by −0.15% and c by 0.12%, and the angles too. The r²SCAN+U gap changes by +19 meV when squeezed and by +45 meV when stretched. Those make no single slope. The squeezed side alone gives a dE/d ln V of −1.95 eV and the stretched side 4.54, and neither counts as a result. The least direct gap changes by +29 meV when squeezed and by +46 meV when stretched. Those make no single slope. The squeezed side alone gives a dE/d ln V of −2.87 eV and the stretched side 4.58, and neither counts as a result. The integral of the spin density's size, which is 0.09 μB per atom, changes by −0.43% when squeezed and by −0.70% when stretched. Those make no single slope, as where the spin state changes. The squeezed side alone gives a d ln m/d ln V of 0.43 and the stretched side −0.70, and neither counts as a result.", "The remaining notes are on the crystal's structure and ground state.", "The magnetic order is undecided, since the lowest states are too close to rank with confidence."]}, "run_times": {"this_property": ["r²SCAN+U relaxation in a fixed cell, 11 runs (25 atoms, 147 k-points, spin-polarised): from 5.3 min (4 steps) to 22 min (25 steps) on 16 vCPUs (Intel Xeon), summing to 2.2 h.", "r²SCAN+U single point with band energies, 3 runs (25 atoms, 147 k-points, spin-polarised): from 2.6 min to 5.3 min (both of those: bands at 248 k-points) on 16 vCPUs (Intel Xeon), summing to 12 min.", "Together these used 39 vCPU-hours."]}}